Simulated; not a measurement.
{"formula": "Li2GeO3", "space_group": "Cmc2_1", "property": "the optical frequencies, with the atoms that move in each", "method": {"name": "lattice dynamics at Γ, starting from the crystal as relaxed in revPBE", "program": "our DFT code", "run_in": "revPBE", "as_run": ["Our DFT code calculated the vibrations at Γ by perturbation theory in revPBE, for the relaxed crystal."], "in_general": "The harmonic frequencies at the zone centre of the primitive cell are calculated in the ground state's own method and magnetic order, for a metal or an insulator. They leave out the longitudinal shift, anharmonicity and the rest of the zone, so they can't show that a crystal is stable. Against 15 or more crystals' measurements, r²SCAN's and HSE06's highest frequency was typically 2 or 3% off, more if soft. Our DFT code gives the force constants, or VASP the forces on displaced atoms, from which our own scripts take them. The scripts impose the crystal's symmetry and the acoustic sum rule, and find the modes."}, "notes": ["Our DFT code calculated the vibrations at Γ by perturbation theory in revPBE, for the relaxed crystal."], "values": {"lowest_optical_vibration_at_Γ_in_cm⁻¹": 150, "highest_vibration_at_Γ_without_the_longitudinal_shift_in_cm⁻¹": 753}, "structure": {"cell": {"a": 9.805, "b": 5.603, "c": 4.987}, "sites": [["Li", "8b", 0.1758, 0.1552, 0], ["Ge", "4a", 0, 0.3231, 0.4851], ["O", "4a", 0, 0.3674, 0.8536], ["O", "8b", 0.1524, 0.1836, 0.3956]], "relaxed_in": "revPBE", "starting_structure": "a measured one from the Crystallography Open Database"}, "notes_on_the_results": {"notes": ["Optical vibrations at Γ in cm⁻¹, each with the element that has the largest share of its kinetic energy: 150 (61% Ge), 164 (53% Ge), 214 (84% O), 227 (82% O), 240 (72% Ge), 242 (44% Li), 273 (48% O), 281 (58% O), 286 (71% O), 300 (59% Li), 305 (60% Li), 321 (86% Li), 321 (56% Li), 331 (78% O), 359 (71% O), 374 (60% O), 378 (71% O), 385 (61% Li), 398 (80% Li), 410 (81% Li), 434 (70% Li), 434 (85% Li), 444 (91% Li), 444 (90% Li), 452 (81% O), 463 (74% Li), 520 (79% O), 618 (94% O), 658 (88% O), 735 (97% O), 750 (79% O), 750 (78% O), 753 (91% O). In a polar crystal these are the transverse frequencies.", "Each element's frequency in cm⁻¹, if one of its atoms moved in every primitive cell, all in step, with the other atoms held, as a root mean square over sites and directions: Li 373, Ge 338 and O 474. The root mean square of all the frequencies at Γ, with the three acoustic ones as zero, is 421 cm⁻¹."]}, "run_times": {"this_calculation": ["Our DFT code, revPBE DFPT Γ-point phonons with their ground state (12 atoms, 72 k-points): 71 s on 16 vCPUs (Intel Xeon)."]}}